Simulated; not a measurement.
{"formula": "PdCl5", "space_group": "P-1", "property": "a calculation that gave no result", "of": {"calculation": "magnetocrystalline anisotropy", "settings": {"functional": "r2SCAN", "self-consistent": false}}, "method": {"name": "magnetocrystalline anisotropy, for the crystal as relaxed in r²SCAN+rVV10", "program": "dft"}, "notes": ["The remaining notes are on the crystal's structure and ground state.", "DFT overbinds the Cl₃⁻ ion. In our test of the free ion, Cl⁻ and Cl₂ bind by 1.07 eV in CCSD(T), but by 1.50 in r²SCAN and 1.29 in HSE06. So a crystal that holds it can seem more stable than it is, by about that difference for each ion. In our tests on three salts of Br₃⁻ and I₃⁻, which are measured from the solid halogens, r²SCAN and HSE06 differed by under 0.1 eV, against 0.6 to 0.7 for those of F₃⁻.", "Without a U, the gap in r²SCAN+rVV10 of a compound with moments on an open d shell can be several times too narrow.", "r²SCAN+rVV10 can choose the wrong magnetic order, or give one to a crystal that really has none."], "structure": {"cell": {"a": 3.675, "b": 5.734, "c": 7.352, "alpha": 105.53, "beta": 93.33, "gamma": 103.83}, "sites": [["Pd", "1a", 0, 0, 0], ["Cl", "1b", 0, 0, 0.5], ["Cl", "2i", 0.1414, 0.2629, 0.3143], ["Cl", "2i", 0.3692, 0.7512, 0.0736]], "relaxed_in": "r²SCAN+rVV10", "starting_structure": "a calculated one from the Alexandria database"}, "ground_state": {"method": "r²SCAN+rVV10", "program": "dft", "energy_above_hull_meV_per_atom": 50, "magnetic_order": "antiferromagnetic"}, "notes_on_the_results": {"notes": ["The anisotropy is not settled, since second variation couldn't be solved, and self-consistent runs alone aren't made for an order of so low a symmetry. The finest k-mesh has 64 points, with a smearing of 0.05 eV."]}, "run_times": {"this_calculation": ["r²SCAN single point with force-theorem magnetic anisotropy, stopped by an error (12 atoms, 64 k-points, spin-polarised): 65 s on 16 vCPUs (Intel Xeon).", "r²SCAN single point (12 atoms, 64 k-points, spin-polarised): 23 s on 16 vCPUs (Intel Xeon).", "pymatgen, Ewald sums of magnetic dipoles: 2 s on 4 vCPUs (AMD EPYC).", "Together these used 24 vCPU-minutes."]}}